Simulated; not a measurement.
{"formula": "CuHg2AlS4", "space_group": "I-4", "property": "electric field gradients and quadrupole couplings", "method": {"name": "r²SCAN", "program": "dft", "known_error": "These runs use's own PAW data, which differ from the ground state's."}, "notes": ["The gradients are for atoms at rest. Vzz is the tensor's principal value of largest size. A coupling is the size of eQVzz/h, for the isotope's tabulated quadrupole moment Q (Stone, IAEA, INDC(NDS)-0833, 2021). A site's number counts its element's sites in the structure's order.", "Spin–orbit coupling is left out, which can move the gradients at and beside Hg. In our tests it moved some heavy elements' by next to nothing, and Bi's in Bi₂Se₃ by over half.", "The remaining notes are on the crystal's structure and ground state.", "r²SCAN puts Cu's and Ag's filled d levels too high, so such a compound's gap is typically 0.6 to 1.1 eV too narrow, and can close."], "structure": {"cell": {"a": 5.647, "c": 10.941}, "sites": [["Cu", "2a", 0, 0, 0], ["Hg", "2b", 0, 0, 0.5], ["Hg", "2c", 0, 0.5, 0.25], ["Al", "2d", 0, 0.5, 0.75], ["S", "8g", 0.2056, 0.2531, 0.8745]], "relaxed_in": "r²SCAN", "starting_structure": "a calculated one from the Alexandria database"}, "values": {"sites": {"Cu": {"Vzz_1e21_V_per_m2": -0.67, "asymmetry": 0.0, "isotope": "63Cu", "quadrupole_coupling_size_MHz": 3.58, "highest_NQR_line_MHz": 1.79}, "Hg1": {"Vzz_1e21_V_per_m2": 2.87, "asymmetry": 0.0, "Vzz_axis": "along c", "isotope": "201Hg", "quadrupole_coupling_size_MHz": 26.9, "highest_NQR_line_MHz": 13.4}, "Hg2": {"Vzz_1e21_V_per_m2": 12.3, "asymmetry": 0.0, "Vzz_axis": "along c", "isotope": "201Hg", "quadrupole_coupling_size_MHz": 115, "highest_NQR_line_MHz": 57.5}, "Al": {"Vzz_1e21_V_per_m2": -0.29, "asymmetry": 0.0, "isotope": "27Al", "quadrupole_coupling_size_MHz": 1.02, "highest_NQR_line_MHz": 0.307}, "S": {"Vzz_1e21_V_per_m2": -3.7, "asymmetry": 0.13, "isotope": "33S", "quadrupole_coupling_size_MHz": 6.21, "highest_NQR_line_MHz": 3.12}}}, "ground_state": {"method": "r²SCAN", "program": "dft", "energy_above_hull_meV_per_atom": 16, "magnetic_order": "none"}, "notes_on_the_results": {"notes": ["We haven't compared a gradient at Hg1 and Hg2 with measurement, so the known error doesn't cover it."]}, "run_times": {"this_property": ["r²SCAN single point with electric field gradients (8 atoms, 245 k-points): 34 s on 4 vCPUs (Intel Xeon)."]}}